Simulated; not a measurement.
{"formula": "CuSO4·5H2O", "space_group": "P-1", "property": "the gap in a hybrid made for molecules, with unscreened exchange at long range", "method": {"name": "a long-range corrected hybrid, starting from the crystal as relaxed in r²SCAN+rVV10", "program": "dft", "settings": {"hybrid": "LC-wPBE"}, "run_in": "LC-ωPBE", "as_run": ["The DFT code calculated the crystal as relaxed in r²SCAN+rVV10, with no atom moved and in its magnetic order, in LC-ωPBE, which has no exact exchange at short range and 100% at long range, on PBE."], "in_general": "CAM-B3LYP (Yanai et al., 2004) and LC-ωPBE (Vydrov and Scuseria, 2006) lack a crystal's screening. Spin–orbit coupling and zero-point motion are left out. Allowing for those, in our tests CAM-B3LYP's gaps were 1 to 3 eV too wide in semiconductors and main-group oxides, and LC-ωPBE's 4 to 5, reaching 5 and 7 with partly filled d shells. CAM-B3LYP was within about 1 eV in alkali halides and alkaline-earth fluorides. The DFT code gives the levels and the moments. Our own scripts find the band edges, taking levels between the k-mesh's points from a like hybrid of shorter range."}, "notes": ["The DFT code calculated the crystal as relaxed in r²SCAN+rVV10, with no atom moved and in its magnetic order, in LC-ωPBE, which has no exact exchange at short range and 100% at long range, on PBE."], "values": {"band_gap_by_LC-ωPBE_in_eV": 9.97}, "structure": {"cell": {"a": 5.948, "b": 6.005, "c": 10.464, "alpha": 77.26, "beta": 82.44, "gamma": 72.66}, "sites": [["Cu", "1a", 0, 0, 0], ["Cu", "1g", 0, 0.5, 0.5], ["H", "2i", 0.0792, 0.1904, 0.7054], ["H", "2i", 0.1222, 0.3093, 0.0946], ["H", "2i", 0.16, 0.6358, 0.8835], ["H", "2i", 0.2237, 0.788, 0.5136], ["H", "2i", 0.24, 0.6039, 0.6489], ["H", "2i", 0.2988, 0.9026, 0.3063], ["H", "2i", 0.3293, 0.1703, 0.6247], ["H", "2i", 0.333, 0.0974, 0.3737], ["H", "2i", 0.3391, 0.1824, 0.8735], ["H", "2i", 0.4267, 0.8942, 0.8896], ["S", "2i", 0.3813, 0.5109, 0.216], ["O", "2i", 0.0165, 0.7329, 0.9242], ["O", "2i", 0.1356, 0.6929, 0.5789], ["O", "2i", 0.1572, 0.2052, 0.6173], ["O", "2i", 0.2106, 0.7491, 0.1874], ["O", "2i", 0.2909, 0.0345, 0.8967], ["O", "2i", 0.3388, 0.3949, 0.3531], ["O", "2i", 0.3662, 0.3617, 0.1237], ["O", "2i", 0.3699, 0.9248, 0.3797], ["O", "2i", 0.3747, 0.4585, 0.8008]], "relaxed_in": "r²SCAN+rVV10", "starting_structure": "a calculated one from the Materials Project"}, "notes_on_the_results": {"notes": ["Band gap (LC-ωPBE): 9.97 eV, indirect, from the zone-boundary point k = (0, 0.5, 0.5) to the zone-boundary point k = (0.5, 0.5, 0.5). Both edges belong to the minority spin. The least direct gap within one spin is 9.99 eV, at the zone-boundary point k = (0, 0.5, 0.5). r²SCAN+rVV10's own gap is 1.59 eV, from the zone-boundary point k = (0, 0.5, 0.5) to the zone-boundary point k = (0.5, 0, 0), and its least direct gap within one spin is 1.61 eV. Here k is in the reciprocal axes of the conventional cell.", "Moments in LC-ωPBE: Cu1 0.80 (0.77 before), Cu2 0.79 (0.74 before) μB, with a net moment of 1.00 μB per formula unit."]}, "run_times": {"this_calculation": ["LC-ωPBE single point (42 atoms, 24 k-points, spin-polarised): 5.3 min on 16 vCPUs (Intel Xeon).", "The DFT code, double-range-separated hybrid single point with band energies (42 atoms, 24 k-points, bands at 5 k-points, spin-polarised): 5.3 min on 16 vCPUs (AMD EPYC).", "Together these used 2.8 vCPU-hours."]}}